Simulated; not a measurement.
{"formula": "Tl2PtCl6", "space_group": "Fm-3m", "property": "Seebeck coefficient against doping and temperature", "of": {"carriers": "electrons"}, "method": {"name": "Boltzmann equation at a constant relaxation time, on HSE06's bands with spin–orbit coupling, as our own script fitted them to its levels and r²SCAN's", "program": "The DFT code and BoltzTraP2 26.3.1", "known_error": "In our only tests with gaps over 1 eV in r²SCAN, on three oxides and TiCoSb, whose gaps reach 2.2 eV, it fell short of all 14 measured coefficients, typically by a third."}, "notes": ["BoltzTraP2 interpolated the bands from 99 k-points that symmetry leaves distinct, and misses further points near the edges by about 1 meV.", "Each mass is that of one parabolic band with as many electrons and the same conductivity or Seebeck coefficient.", "While one sign of carrier conducts, the coefficient depends on how the relaxation time changes with energy, and not on its length. The second set of values has scattering in proportion to the density of states, which in doped crystals missed measurements by more, nearly always falling short, and sometimes had the wrong sign.", "The highest power factor is sought among the dopings of 10¹⁷ to 10²¹ per cm³ that give the coefficient the carriers' own sign, and leave the Fermi level within 0.5 eV of the gap.", "Doping only moves the Fermi level in the static crystal's bands, which is crude at 10²¹ per cm³. Phonon drag and polarons are left out, and whether the crystal can be so doped or so heated isn't calculated.", "The remaining notes are on the crystal's structure and ground state.", "In our tests on compounds of Rh, Ir, Pd, Pt or Au with oxygen or a halogen, the gap in r²SCAN+rVV10 was typically 30 to 50% narrower than HSE06's, which may itself be too wide."], "caution": "Some of these results are doubtful; see the notes after them.", "structure": {"cell": {"a": 9.694}, "sites": [["Tl", "8c", 0.25, 0.25, 0.25], ["Pt", "4a", 0, 0, 0], ["Cl", "24e", 0.2399, 0, 0]], "relaxed_in": "r²SCAN+rVV10", "starting_structure": "a measured one from the Crystallography Open Database"}, "values": {"net_doping_per_cm3": [1e+18, 1e+19, 1e+20, 1e+21], "seebeck_coefficient_microvolt_per_K": {"300 K": [-528, -331, -150, -40], "600 K": [-620, -422, -230, -76], "900 K": [-671, -473, -278, -104]}, "seebeck_coefficient_with_scattering_by_density_of_states_microvolt_per_K": {"300 K": [-474, -279, -107, -8], "600 K": [-562, -365, -176, -30], "900 K": [-613, -415, -221, -56]}, "conductivity_over_relaxation_time_1e18_per_ohm_m_s": {"300 K": [0.043, 0.43, 4.1, 32], "600 K": [0.039, 0.39, 3.8, 30], "900 K": [0.034, 0.34, 3.4, 27]}, "fermi_level_above_the_conduction_band_bottom_eV": {"300 K": [-0.09, -0.03, 0.05, 0.24], "600 K": [-0.25, -0.12, 0.01, 0.22], "900 K": [-0.42, -0.24, -0.06, 0.2]}, "conductivity_mass_in_electron_masses": {"300 K": [0.66, 0.66, 0.68, 0.87], "600 K": [0.72, 0.73, 0.75, 0.94], "900 K": [0.82, 0.82, 0.84, 1.0]}, "seebeck_mass_in_electron_masses": {"300 K": [1.3, 1.3, 1.3, 1.3], "600 K": [1.3, 1.3, 1.3, 1.3], "900 K": [1.3, 1.3, 1.3, 1.3]}, "highest_power_factor_over_relaxation_time_1e10_W_per_m_K2_s": {"300 K": 9.4, "600 K": 24, "900 K": 35}, "doping_at_that_power_factor_per_cm3": {"300 K": 1e+20, "600 K": 3e+20, "900 K": 4e+20}, "seebeck_coefficient_at_that_power_factor_microvolt_per_K": {"300 K": -138, "600 K": -150, "900 K": -166}, "gap_of_these_bands_eV": 2.55}, "ground_state": {"method": "r²SCAN+rVV10", "program": "dft", "energy_above_hull_meV_per_atom": 0, "magnetic_order": "none"}, "notes_on_the_results": {"notes": ["The bands are r²SCAN's, corrected by a fit to HSE06's own levels at 71 k-points. Near the edges the fit misses a point that is left out of it by about 8 meV, on average.", "The bands have a gap of 2.55 eV, against a gap of 1.63 eV in r²SCAN with spin–orbit coupling.", "Within 0.3 eV of their bottom, the conduction bands have minima at X (3 valleys). Near the valence band's top the fit misses one of HSE06's own levels by 51 meV. Valleys with a barrier of under 15 meV between them count as one."]}, "run_times": {"this_property": ["r²SCAN single point, 2 runs (9 atoms): 5 s (4×4×4 k-mesh) and 5 s (6×6×6 k-mesh) on 4 vCPUs (AMD EPYC).", "r²SCAN single point with band energies, 2 runs (9 atoms, 4×4×4 k-mesh): 6 s (bands at 21 k-points) and 6 s (bands at 19 k-points) on 4 vCPUs (AMD EPYC).", "r²SCAN+SOC single point with band energies, 3 runs (9 atoms, 4×4×4 k-mesh): from 7 s (bands at 16 k-points) to 16 s (bands at 62 k-points) on 16 vCPUs (AMD EPYC), summing to 35 s.", "r²SCAN+SOC single point with band energies, 2 runs (9 atoms, 4×4×4 k-mesh, bands at 3 k-points): 11 to 12 s each on 4 vCPUs (AMD EPYC).", "Gaussian-process model of a hybrid's correction to the bands, 4 runs: 1 to 2 s each on 4 vCPUs (AMD EPYC), summing to 6 s.", "HSE06+SOC single point with band energies, 3 runs (9 atoms, 16 k-points, light settings): from 70 s (bands at 20 k-points) to 85 s (bands at 28 k-points) on 16 vCPUs (AMD EPYC), summing to 3.9 min.", "BoltzTraP2, band interpolation and Boltzmann transport (9 atoms, 10 bands, 99 irreducible k-points): 6 s on 4 vCPUs (AMD EPYC).", "BoltzTraP2, band interpolation and search for valleys (9 atoms, 10 bands, 99 irreducible k-points): 3 s on 4 vCPUs (AMD EPYC).", "Together these used 75 vCPU-minutes."]}}